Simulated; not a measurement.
{"property": "adsorption energy", "adsorbate": "RuCp2", "adsorbate_name": "bis(cyclopentadienyl)ruthenium", "adsorbate_formula": "C10H10Ru", "surface": "bare IrO₂(110)", "series": ["Adsorption of RuCp2 on the bare (110) faces of rutile oxides, changing the metal"], "definition": "The energy of the slab with one adsorbate, less those of the relaxed clean slab and the free adsorbate, so that a negative one means binding. It has no zero-point, thermal or spin–orbit term.", "method": "Plane-wave PAW DFT, with a dipole correction and Gaussian smearing of 0.2 eV, extrapolated to none. r²SCAN+rVV10 relaxed the slabs at a cutoff of 570 eV with a shifted 2×2 mesh, and their energies are single points with a Γ-centred 3×3 mesh. rev-vdW-DF2 and vdW-DF2 each relaxed the lowest structure and its references again, with no search of its own (so a looser form may be lower in it) and with the slab scaled to its own lattice, at 510 eV (570 for vdW-DF2). The free adsorbate is in a box, at Γ with 0.01 eV of smearing, relaxed from a conformer that the learned potential OrbMol chose. The DFT code's cutoffs are the middle of a smooth edge, and its single points have its search for lower electronic states. The slab's runs have no spin, and that with the adsorbate was tested for a magnetic state.", "slab": "The slab was cut from the bulk crystal, with 3 trilayers. The lowest is held at the bulk's places. Its cell has 72 O and 36 Ir, and one adsorbate on one side, which is 0.83 per nm².", "search": "The learned potential PET-MAD with D3 and another learned potential proposed poses from 240 starts and 48 further moves. DFT took a few steps in 14 trials, and went on to relax 2. The search was for the whole molecule, and didn't look for its reactions, whose products may lie much lower. A further search with PET-MAD, from 80 more starts, let the molecule's ligands slip on its metal, and DFT's trials include its best whole poses. Starts were put in contact, so a barrier may lie between the gas and a structure here.", "known_errors": "Against 5 measured energies of small molecules on RuO₂, IrO₂ and TiN, r²SCAN+rVV10 failed our check. It missed them by 0.47 eV on average (41% of their mean), mostly binding too strongly. The other methods' errors in the energies were 31% in rev-vdW-DF2, 17% in vdW-DF2 and 36% in RPBE. None of those adsorbates had Ru. Against the RPA on its own structures, on Cu, Ru, Mo and TiN, r²SCAN+rVV10 bound molecules more strongly by 0.42 eV on average (44%, in 38 cases), and atoms and radicals by 0.45 eV (12%, in 17). rev-vdW-DF2 did so by 21% and 13%. In 70 random cases, two searches that were at least as thorough as this one differed by over 0.05 eV in five (by up to 1.2 eV, or about 50%), and in a sixth only one of them found a minimum with the molecule whole. So a lower structure is missed in a few per cent or more. In 25 cases, 1.3 to 2 times the area moved the energy by 0.02 eV on average (1%), and 0.19 at most. On ten metallic faces two more held layers moved CO's and O's energies by 0.06 eV on average (2%), and by 0.13 at most.", "notes": ["A ligand has slipped or loosened, so that 4 of the molecule's 10 Ru–C bonds are still near a normal length.", "This thin slab shears by about 0.2 Å across its rows, which a thick one may not."], "doubts": ["Some of these results are doubtful; see the notes after them."], "adsorption_energy_eV": {"r²SCAN+rVV10": -3.31, "rev-vdW-DF2": -2.74, "vdW-DF2": -1.98}, "agreement": "The 3 functionals agree on the sign. They span 1.33 eV, or 40% of r²SCAN+rVV10's value.", "in_r²SCAN+rVV10": {"geometry": {"about": "A bond here is a distance within 0.4 Å of the sum of two covalent radii, or 0.3 Å with H.", "binding": "Its Ru is bonded to 1 Ir and 2 O of the surface; 3 of its C are each bonded to 1 Ir of the surface; 1 of its C is bonded to 1 O of the surface. Within the adsorbate 5 Ru–C bonds opened.", "bonds_to_the_surface": {"adsorbate Ru (which had bonds to 10 C) to surface Ir (which had 5 O among its neighbours)": {"ang": [2.43], "bond_index_ICOBI": [0.68]}, "adsorbate Ru (which had bonds to 10 C) to surface O (which had bonds to 2 Ir)": {"ang": [1.99], "bond_index_ICOBI": [0.48]}, "adsorbate C (which had bonds to 2 C, 1 H and 1 Ru) to surface Ir (which had 5 O among its neighbours)": {"ang": [2.12, 2.13, 2.25], "bond_index_ICOBI": [0.61, 0.5, 0.43]}, "adsorbate C (which had bonds to 2 C, 1 H and 1 Ru) to surface O (which had bonds to 2 Ir)": {"ang": [1.45], "bond_index_ICOBI": [0.92]}, "adsorbate Ru (which had bonds to 10 C) to surface O (which had bonds to 3 Ir)": {"ang": [2.39], "bond_index_ICOBI": [0.17]}}, "height_of_its_lowest_C_over_the_outermost_O_ang": 0.77, "its_most_changed_bonds_free_and_adsorbed_ang": {"Ru–C": [[2.177, 3.839], [2.177, 3.311], [2.177, 3.301], [2.178, 3.22]], "C–C": [[1.429, 1.56], [1.429, 1.523], [1.429, 1.506], [1.429, 1.493]], "C–H": [[1.079, 1.102], [1.079, 1.098], [1.079, 1.088], [1.079, 1.088]]}, "largest_move_in_the_slab_but_for_H_ang": {"O": 0.46}, "shortest_distance_to_its_periodic_images_ang": 3.79}, "parts_of_the_energy_eV": {"straining_the_slab": 1.46, "straining_the_adsorbate": 8.46, "between_its_periodic_images_without_the_slab": -0.01, "joining_the_two_in_those_shapes": -13.22}, "rVV10's_term_within_the_whole_eV": -1.13, "bader_charges_e": {"net_on_the_adsorbate's_atoms": 1.24, "at_its_closest_bonds_before_and_after": {"surface O (which had bonds to 2 Ir)": [-0.81, -0.95], "adsorbate C (which had bonds to 2 C, 1 H and 1 Ru)": [-0.11, -0.14], "surface Ir (which had 5 O among its neighbours)": [1.64, 1.53], "adsorbate Ru (which had bonds to 10 C)": [0.67, 0.91]}}, "dipole_of_the_free_adsorbate_debye": 0.0, "work_function_clean_and_covered_eV": [6.08, 4.44], "d_band_centre_of_the_clean_site_from_the_fermi_level_eV": {"Ir": -1.92}, "other_relaxed_structures": [{"binding": "1 of its C is bonded to 1 Ir of the surface. Within the adsorbate 1 Ru–H bond formed.", "closest_bonds": ["adsorbate C (which had bonds to 2 C, 1 H and 1 Ru) to surface Ir (which had 5 O among its neighbours), 2.06 Å"], "energy_from_the_same_zero_eV": -2.17}], "structure": {"about": "In Å, from the slab's nearest atom, with z along the outward normal.", "cell_ang": [[11.395, 0.0, 0.0], [-4.374, 10.522, 0.0], [0.0, 0.0, 30.0]], "adsorbate": ["Ru -3.70 0.34 0.67", "C -5.73 -0.30 1.41", "C -6.71 0.72 0.89", "C -6.33 1.96 1.58", "C -5.28 1.74 2.43", "C -4.95 0.33 2.42", "H -5.91 -1.36 1.33", "H -7.74 0.38 1.09", "H -6.83 2.91 1.43", "H -4.78 2.49 3.03", "H -4.45 -0.17 3.24", "C -0.86 -2.24 0.67", "C -2.19 -2.59 0.90", "C -2.88 -1.44 1.55", "C -1.97 -0.34 1.67", "C -0.61 -0.78 1.05", "H -0.03 -2.94 0.74", "H -2.57 -3.60 1.01", "H -3.57 -1.74 2.33", "H -1.90 0.26 2.58", "H 0.12 -0.77 1.87"], "nearest_atoms_of_the_slab": ["O 0.00 0.00 0.00", "O -2.55 1.78 -0.08", "Ir -6.91 0.90 -1.21", "Ir -1.64 -2.56 -1.28", "O -3.43 -5.24 -0.12", "O 0.36 -2.45 -1.54", "O -4.92 1.06 -1.26", "O -5.13 3.61 -0.14", "Ir -4.29 -0.85 -1.37", "O -8.90 0.79 -1.17", "O -6.06 -3.50 -0.14", "O -8.70 -1.78 -0.13", "O -6.26 -0.98 -1.28", "O -3.67 -2.72 -1.33", "O -1.00 -4.46 -1.23", "O -7.55 2.80 -1.24", "Ir 0.99 -4.33 -1.43", "O -2.29 -0.70 -1.50", "Ir -1.23 0.94 -1.34", "Ir -3.85 2.74 -1.32", "Ir 1.44 -0.85 -1.31", "Ir -6.47 4.44 -1.30", "Ir -7.35 -2.60 -1.31", "Ir -4.73 -4.35 -1.31", "O -2.52 1.85 -2.55", "O 0.13 0.09 -2.52", "Ir -9.52 2.67 -1.35", "O 2.96 -4.21 -1.36"]}}, "as_the_other_functionals_relaxed_it": {"rev-vdW-DF2": {"lattice_longer_by_percent": 0.6, "bond_from_its_Ru_to_Ir_ang": 2.46}, "vdW-DF2": {"lattice_longer_by_percent": 3.3, "binding": "Its Ru is bonded to 1 Ir and 2 O of the surface; 2 of its C are each bonded to 1 Ir of the surface; 1 of its C is bonded to 1 O of the surface. Within the adsorbate 6 Ru–C bonds opened.", "bond_from_its_Ru_to_Ir_ang": 2.52}}, "orbital_levels_from_the_vacuum_eV": {"about": "An empty level within 1.2 eV of the vacuum is left out.", "r²SCAN+rVV10": {"free_adsorbate": {"highest_filled": -4.82}}}, "notes_on_the_results": {"doubts": ["It counts as whole, but has 6 Ru–C bonds stretched by over 18%, and so has gone part of the way to a reaction.", "An atom of the slab more than 5 Å from the adsorbate moved by 0.5 Å, so the value may depend on the size of the cell."]}, "runs_below": "They are those on the slab with its adsorbate, and any that ran out of memory. The references' had like inputs, and are left out with their warnings. The first steps were stopped after six on purpose, which the DFT code can call a failure.", "run_times": ["relaxations with a learned potential, and not DFT (129 atoms): 46 s on one shared H100.", "search for poses with the learned potential PET-MAD-S 1.6.0 and D3, 2 runs (129 atoms): 1,039 to 1,909 s each on 16 vCPUs (AMD EPYC, Intel Xeon).", "r²SCAN+rVV10 first steps from several poses in the DFT code, 4 runs (129 atoms): 593 to 2,749 s each on 8 vCPUs (AMD EPYC, Intel Xeon).", "r²SCAN+rVV10 relaxation, 2 runs (129 atoms): 1,573 to 1,692 s each on 8 vCPUs (AMD EPYC, Intel Xeon).", "r²SCAN+rVV10 single point (129 atoms): 2,295 s on 32 vCPUs (Intel Xeon).", "r²SCAN+rVV10 single point (129 atoms): 801 s on 16 vCPUs (Intel Xeon).", "rev-vdW-DF2 relaxation (129 atoms): 500 s on 8 vCPUs (Intel Xeon).", "rev-vdW-DF2 single point (129 atoms): 139 s on 16 vCPUs (Intel Xeon).", "vdW-DF2 relaxation (129 atoms): 791 s on 8 vCPUs (Intel Xeon).", "vdW-DF2 single point (129 atoms): 126 s on 16 vCPUs (Intel Xeon)."]}